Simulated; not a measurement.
{"formula": "Ba3As14", "space_group": "P2_1/c", "property": "point defect", "of": {"defect": "O on As's site", "site": ["As", "4e", 0.3899, 0.5595, 0.8238]}, "method": {"name": "HSE06 supercell at one k-point, with the atoms held where r²SCAN+rVV10 left them after a search in PBEsol, and corrected for its size", "program": "VASP 6.6.1, with our DFT code for the band gap and the permittivities, and pydefect 0.10.1 for the correction", "known_error": "Twenty donors' levels were 0.13 eV from measured ones on average, but the eight deeper than 0.1 eV were 0.3 off and the worst 1.2; it binds localised holes less deeply than our study in r²SCAN, by up to 2 eV in the widest gaps."}, "notes": ["Only the nearest neighbours are listed, so longer bonds may be left out.", "The remaining notes are on the crystal's structure and ground state.", "The gap in r²SCAN+rVV10 is typically 20 to 30% too narrow, by our tests."], "structure": {"cell": {"a": 6.866, "b": 13.671, "c": 12.18, "beta": 124.09}, "sites": [["Ba", "2a", 0, 0, 0], ["Ba", "4e", 0.1816, 0.1565, 0.3742], ["As", "4e", 0.0409, 0.1437, 0.639], ["As", "4e", 0.2587, 0.2213, 0.1322], ["As", "4e", 0.2932, 0.5031, 0.1855], ["As", "4e", 0.3155, 0.079, 0.8724], ["As", "4e", 0.3438, 0.7183, 0.7202], ["As", "4e", 0.3539, 0.686, 0.5265], ["As", "4e", 0.3899, 0.5595, 0.8238]], "relaxed_in": "r²SCAN+rVV10", "starting_structure": "a measured one from the Crystallography Open Database"}, "values": {"host_band_gap_eV": 1.76, "stable_charges": [1, -1], "further_charges_may_be_stable": true, "transition_levels": [{"charges": "+1/-1", "above_valence_band_eV": 0.92, "below_conduction_band_eV": 0.84}]}, "ground_state": {"method": "r²SCAN+rVV10", "program": "our DFT code", "energy_above_hull_meV_per_atom": 0, "magnetic_order": "none"}, "notes_on_the_results": {"notes": ["Charges from +1 to −1 were calculated, in a supercell of 68 atoms whose images lie 12.2 Å apart. There, at one mean-value k-point, away from Γ, VASP relaxed 14 defect structures with PBEsol, and then, with r²SCAN+rVV10, the best at each charge that the defect held. A relaxation stops, often at its first step in the second functional, once it is predicted to gain under 4 meV more in the first or 8 meV in the second, and that gain is counted. One that runs out of steps may have up to 50 meV left. The size correction (after Kumagai and Oba) uses a static permittivity of 13.7 to 18.0 by axis. Of three sites it is on the one that is lowest at a charge of +1, by 1.13 and 1.34 eV in PBEsol. Its other charges were started only there, and on another site its levels may differ. Of the seven sites that As has, only three were calculated.", "VASP then ran HSE06 on four of the defect's structures and on the perfect cell, with the atoms held. Those are the states that were stable in r²SCAN or might become so, and the hybrid hasn't tested any other charge. The valence-band top is the perfect cell's highest level, moved by r²SCAN's step from its k-point to the true top, and the gap of 1.8 eV is HSE06's by our DFT code.", "As the Fermi level rises through the gap, the defect's charge goes from +1 to −1. (+1/−1) lies 0.92 eV above the valence-band top and 0.84 eV below the conduction-band bottom. It takes more than one electron at once, but there the charge 0 lies 0.04 eV higher, so near that a negative U isn't shown.", "Counting from the valence-band top, the study from r²SCAN+rVV10's energies, in the same gap, has (+1/0) at 0.73 eV; (0/−1) at 0.85 eV. That study's energy at a charge of 0 isn't plain r²SCAN's, whose self-interaction tends to spread a carrier. The trapped hole's energy is taken from its orbital, as calculated in the same structure without that carrier.", "At a charge of +1, it has 2 As at 1.83 to 1.89 Å, where As had 2 As at 2.40 to 2.44 Å, and lies 0.8 Å off the site. At a charge of −1, it has 1 As at 1.78 Å, where As had 2 As at 2.40 to 2.44 Å (of which 1 As is now 3.64 Å away), and lies 0.9 Å off the site, and one Ba atom has moved 1.4 Å towards the defect's site.", "With self-interaction taken out, the study in r²SCAN traps a hole 0.85 eV from the valence-band top, at a charge of 0. Methods can differ by half an eV or more on such a carrier, even on one structure."]}, "run_times": {"this_property": ["Our DFT code, r²SCAN single point (34 atoms, 12 k-points): 34 s on 4 vCPUs (AMD EPYC).", "Our DFT code, r²SCAN single point (34 atoms, 54 k-points): 30 s on 16 vCPUs (AMD EPYC).", "Our DFT code, r²SCAN single point with band energies, 3 runs (34 atoms, 12 k-points): from 56 s (bands at 49 k-points) to 66 s (bands at 55 k-points) on 16 vCPUs (AMD EPYC), summing to 3.1 min.", "Our DFT code, HSE06 single point with band energies (34 atoms, 6 k-points, bands at 6 k-points): 6.6 min on 32 vCPUs (AMD EPYC).", "Our DFT code, r²SCAN single point with band energies (34 atoms, 24 k-points, bands at 4 k-points): 23 s on 16 vCPUs (AMD EPYC).", "Our DFT code, r²SCAN DFPT Γ-point phonons, permittivity and Born charges with their ground state (34 atoms, 36 k-points, 60-point k-mesh for the density and further k-points of its own for the field's response): 13 min on 16 vCPUs (AMD EPYC).", "pydefect, finite-size charge corrections, 37 runs: 2 to 5 s each on 4 vCPUs (AMD EPYC), summing to 1.9 min.", "Its runs, timed or not, include those on the perfect crystal, and the semilocal search for the defect's structures."]}}